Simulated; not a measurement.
{"formula": "C16H11BrO2", "space_group": "P-1", "property": "relaxed structure and formation energy", "method": {"name": "r²SCAN+rVV10", "program": "dft", "known_error": "On molecular and organic crystals with hydrogen in our tests, none with a Hubbard U, it put 14 formation energies 0.1 eV per atom below their measured enthalpies, and made volumes 5% too small, on average. Its competing phases and elements may have used any of our builds. Put on one zero, their energies agreed within 0.13 meV per atom in nine of ten, but about one magnetic run in fifty ended in another state."}, "notes": ["The hull is built from a list of measured and predicted phases of these elements, in the same method. Most of those were relaxed by a learned potential and then loosely by DFT, which in a few left the potential's cell as it was.", "The formation energy leaves out zero-point energy, which matters with so much hydrogen.", "The cohesive energy is relative to free atoms, and not to free molecules.", "An organic compound can lie far above the hull and still keep, since its bonds change only over high barriers.", "The groups are judged by their atoms' distances, and leave out bonds to metals.", "A label such as C1 counts that element's sites, in the structure's order.", "The formation energy is relative to graphite, H₂ molecules, O₂ molecules and solid Br₂.", "Our list of phases has no other structure of this formula, so none was compared.", "In a crystal of molecules, the gap in r²SCAN+rVV10 was typically 35 to 45% narrower than by G₀W₀ in our tests."], "structure": {"cell": {"a": 7.406, "b": 8.113, "c": 11.174, "alpha": 90.32, "beta": 96.6, "gamma": 114.86}, "sites": [["C", "2i", 0.0648, 0.3106, 0.4005], ["C", "2i", 0.0858, 0.8325, 0.4239], ["C", "2i", 0.0987, 0.1782, 0.6296], ["C", "2i", 0.0997, 0.7669, 0.5372], ["C", "2i", 0.1173, 0.1109, 0.7533], ["C", "2i", 0.1735, 0.2544, 0.8526], ["C", "2i", 0.1848, 0.4236, 0.8438], ["C", "2i", 0.2477, 0.3193, 0.4538], ["C", "2i", 0.2379, 0.5423, 0.9496], ["C", "2i", 0.2482, 0.7191, 0.9474], ["C", "2i", 0.2683, 0.2958, 0.0685], ["C", "2i", 0.2646, 0.2534, 0.5669], ["C", "2i", 0.283, 0.4794, 0.0614], ["C", "2i", 0.3024, 0.8284, 0.0526], ["C", "2i", 0.3406, 0.5921, 0.1672], ["C", "2i", 0.3504, 0.7655, 0.1628], ["H", "2i", 0.024, 1.0019, 0.2308], ["H", "2i", 0.0508, 0.3601, 0.3116], ["H", "2i", 0.1548, 0.4689, 0.756], ["H", "2i", 0.2177, 0.8953, 0.3783], ["H", "2i", 0.2314, 0.0574, 0.7616], ["H", "2i", 0.2151, 0.7696, 0.8619], ["H", "2i", 0.3087, 0.9641, 0.0506], ["H", "2i", 0.3773, 0.3753, 0.4055], ["H", "2i", 0.3778, 0.5397, 0.2507], ["H", "2i", 0.3963, 0.8545, 0.2439], ["H", "2i", 0.4073, 0.2567, 0.6057], ["O", "2i", 0.2113, 0.191, 0.9613], ["O", "2i", 0.2994, 0.225, 0.1592], ["Br", "2i", 0.3539, 0.7893, 0.612]], "relaxed_in": "r²SCAN+rVV10", "before_relaxation": {"source": "a measured one from the Crystallography Open Database", "space_group": "P-1", "cell": {"a": 7.451, "b": 8.182, "c": 11.366, "alpha": 90.13, "beta": 98.39, "gamma": 113.84}, "sites": [["C", "2i", 0.0553, 0.3074, 0.4036], ["C", "2i", 0.0864, 0.8332, 0.4251], ["C", "2i", 0.0989, 0.1798, 0.6298], ["C", "2i", 0.1059, 0.7699, 0.5371], ["C", "2i", 0.1231, 0.1143, 0.7534], ["C", "2i", 0.1768, 0.2576, 0.8509], ["C", "2i", 0.1914, 0.4239, 0.8424], ["C", "2i", 0.2391, 0.3186, 0.4581], ["C", "2i", 0.2396, 0.5415, 0.9479], ["C", "2i", 0.2521, 0.7174, 0.9448], ["C", "2i", 0.2597, 0.2928, 0.0665], ["C", "2i", 0.2613, 0.255, 0.57], ["C", "2i", 0.2756, 0.4764, 0.059], ["C", "2i", 0.2982, 0.8221, 0.0493], ["C", "2i", 0.3248, 0.5851, 0.1642], ["C", "2i", 0.3354, 0.7567, 0.1589], ["H", "2i", 0.0028, 0.9862, 0.2361], ["H", "2i", 0.0401, 0.3518, 0.3274], ["H", "2i", 0.1699, 0.4662, 0.7661], ["H", "2i", 0.1989, 0.8853, 0.386], ["H", "2i", 0.228, 0.0682, 0.7602], ["H", "2i", 0.2288, 0.7643, 0.8706], ["H", "2i", 0.3045, 0.9404, 0.0465], ["H", "2i", 0.351, 0.3704, 0.4185], ["H", "2i", 0.3507, 0.5406, 0.2389], ["H", "2i", 0.3683, 0.8306, 0.2301], ["H", "2i", 0.388, 0.2627, 0.6061], ["O", "2i", 0.2088, 0.191, 0.9603], ["O", "2i", 0.2854, 0.2221, 0.1567], ["Br", "2i", 0.3606, 0.7944, 0.6137]]}}, "values": {"formation_energy_eV_per_atom": -0.107, "energy_above_hull_meV_per_atom": 206, "cohesive_energy_eV_per_atom": 5.31, "band_gap_eV": 2.84, "gap_is_direct": true, "least_direct_gap_eV": 2.84, "density_g_per_cm3": 1.73, "volume_Å3_per_atom": 10.07, "magnetic_order": "none", "covalent_groups_of_non_metals_per_formula_unit": {"C16H11BrO2": 1}, "dimensions_of_bonding": 0, "is_polar": false, "nearest_neighbours_Å": {"C–H": 1.08, "C–O": 1.21, "C–C": 1.34, "C–Br": 1.9}, "neighbours": {"C1, C2, C7, C8, C10, C12, C14, C15 and C16": "1 H at 1.08 Å and 2 C at 1.34 to 1.43 Å (C–C–C 118 to 121°)", "C3, C9 and C13": "3 C at 1.39 to 1.50 Å", "C4": "2 C at 1.39 Å (122° apart) and 1 Br at 1.90 Å", "C5": "2 H at 1.10 Å (107° apart) and 2 C at 1.49 and 1.50 Å (C–C–C 113°)", "C6": "2 C at 1.34 and 1.49 Å and 1 O at 1.37 Å", "C11": "2 O at 1.21 and 1.38 Å and 1 C at 1.45 Å", "H1, H2, H3, H4, H5, H6, H7, H8, H9, H10 and H11": "1 C at 1.08 to 1.10 Å", "O1": "2 C at 1.37 and 1.38 Å (123° apart)", "O2": "1 C at 1.21 Å", "Br": "1 C at 1.90 Å"}, "lowest_mixture_of_other_formulas": [{"formula": "C", "share_of_atoms": 0.483}, {"formula": "CH4", "space_group": "I-43m", "share_of_atoms": 0.25, "formation_energy_eV_per_atom": -0.258, "structure_is_from": "the Materials Project"}, {"formula": "(H3O)Br·2H2O", "space_group": "Cc", "share_of_atoms": 0.183, "formation_energy_eV_per_atom": -0.978, "structure_is_from": "the Materials Project"}, {"formula": "(H3O)Br", "space_group": "R3m", "share_of_atoms": 0.083, "formation_energy_eV_per_atom": -0.827, "structure_is_from": "the Materials Project"}], "energy_above_that_mixture_meV_per_atom": 206}, "measured": ["Measured at 103 K: a = 7.451 Å, b = 8.182 Å, c = 11.366 Å, α = 90.13°, β = 98.39° and γ = 113.84° (Ali et al., Acta Crystallographica E, 2009; COD 2223538). The relaxed volume is 3.4% smaller. In the measured cell, the relaxed fractional coordinates put every atom but H within 0.11 Å of its measured place, and every H within 0.26 Å. A measured place of H is often rough, above all where it was found with X-rays, which hardly see H and put it too near the atom that it is bonded to."], "notes_on_the_results": {"notes": ["DFT reaches this structure both by itself and after a learned potential has taken the relaxation's first steps. No distortion of lower symmetry was looked for, except any that an order of spins or orbitals brings, so the crystal may be unstable against one.", "The strongest bonds, judged by their lengths, form separate C₁₆H₁₁O₂Br groups, and the shortest contact between those is H–H at 2.19 Å. Between atoms other than H it is C–C at 3.31 Å.", "No moments survive from a start with parallel spins.", "The band gap is direct, at the zone-boundary point k = (0, 0.5, 0). Here k is in the reciprocal axes of the conventional cell."]}, "run_times": {"relaxation_and_ground_state": ["The learned potential PET-MAD, first guess at the structure, which DFT may not use (60 atoms): 43 s on 4 vCPUs (AMD EPYC).", "r²SCAN+rVV10 single point, 2 runs (60 atoms, 18 k-points, spin-polarised): 14 to 19 s each on 16 vCPUs (Intel Xeon).", "r²SCAN+rVV10 relaxation, 4 runs (60 atoms): from 7 s (18 k-points, 2 steps) to 47 s (18 k-points, 16 steps) on 16 vCPUs, summing to 99 s.", "r²SCAN+rVV10 single point with band energies, 2 runs (60 atoms, 18 k-points): 12 s (bands at 24 k-points) and 43 s (bands at 96 k-points) on 16 vCPUs.", "Together these used 53 vCPU-minutes."]}}